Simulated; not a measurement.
{"formula": "Ti3Ni20B6", "space_group": "Fm-3m", "property": "shifts of the vibrations at Γ with pressure", "method": {"name": "harmonic modes at Γ, from force constants by perturbation theory in r²SCAN, in cells with 2% less and more volume, with the shape and atoms relaxed", "program": "The DFT code, with our own scripts for the modes and their slopes", "known_error": "In our only test on a metal, Sb, the slope was nearly twice the measured one, while in 14 insulators without moments, half of 62 measured slopes, all under 10 cm⁻¹ per GPa, were met within 0.4."}, "notes": ["A Grüneisen parameter is −d ln ν/d ln V, and a slope is that times the frequency over the bulk modulus, both at zero pressure and 0 K.", "In our tests, two codes' Grüneisen parameters differed by up to 0.15 for lines above 170 cm⁻¹, and mostly by up to 0.4 for those from 90 to 150, and none under 90 was compared. For a line near 90 cm⁻¹ that pressure softens fast, they were −5.9 and −4.4.", "In our tests on 20 non-magnetic metals in r²SCAN, 1.5 times the k-points along each axis changed the highest line's Grüneisen parameter by 3% or less in 18, and by 10 and 14% in the other two.", "The k-points can move a metal's low modes far: in our tests a denser mesh raised one by half in one metal, and made a large imaginary one real in another."], "caution": "Some of these results are doubtful; see the notes after them.", "structure": {"cell": {"a": 10.429}, "sites": [["Ti", "4a", 0, 0, 0], ["Ti", "8c", 0.25, 0.25, 0.25], ["Ni", "32f", 0.3829, 0.3829, 0.3829], ["Ni", "48h", 0, 0.1709, 0.1709], ["B", "24e", 0.2681, 0, 0]], "relaxed_in": "r²SCAN", "starting_structure": "a calculated one from the Materials Project"}, "values": {"highest_mode_slope_cm-1_per_GPa": 4.1, "highest_mode_gruneisen_parameter": 1.76, "least_gruneisen_parameter_of_modes_from_50_cm-1": 1.4, "modes": [{"frequency_cm-1": 132, "symmetry": "T1g", "allowed_in": "neither Raman nor infrared", "gruneisen_parameter": 1.5, "slope_cm-1_per_GPa": 0.8, "kinetic_energy_and_motion": "Ni 98%"}, {"frequency_cm-1": 135, "symmetry": "T2g", "allowed_in": "Raman", "gruneisen_parameter": 1.4, "slope_cm-1_per_GPa": 0.8, "kinetic_energy_and_motion": "Ni 67%, Ti 33%"}, {"frequency_cm-1": 146, "symmetry": "Eu", "allowed_in": "neither Raman nor infrared", "gruneisen_parameter": 1.6, "slope_cm-1_per_GPa": 0.9, "kinetic_energy_and_motion": "Ni 100%"}, {"frequency_cm-1": 153, "symmetry": "T1u", "allowed_in": "infrared", "gruneisen_parameter": 1.8, "slope_cm-1_per_GPa": 1.1, "kinetic_energy_and_motion": "Ni 66%, Ti 33%"}, {"frequency_cm-1": 173, "symmetry": "A2u", "allowed_in": "neither Raman nor infrared", "gruneisen_parameter": 1.46, "slope_cm-1_per_GPa": 1.0, "kinetic_energy_and_motion": "Ni 100%"}, {"frequency_cm-1": 182, "symmetry": "T2u", "allowed_in": "neither Raman nor infrared", "gruneisen_parameter": 1.43, "slope_cm-1_per_GPa": 1.1, "kinetic_energy_and_motion": "Ni 99%"}, {"frequency_cm-1": 186, "symmetry": "T1u", "allowed_in": "infrared", "gruneisen_parameter": 1.82, "slope_cm-1_per_GPa": 1.4, "kinetic_energy_and_motion": "Ni 76%, Ti 23%"}, {"frequency_cm-1": 189, "symmetry": "Eg", "allowed_in": "Raman", "gruneisen_parameter": 1.57, "slope_cm-1_per_GPa": 1.2, "kinetic_energy_and_motion": "Ni 91%"}, {"frequency_cm-1": 190, "symmetry": "T1g", "allowed_in": "neither Raman nor infrared", "gruneisen_parameter": 1.97, "slope_cm-1_per_GPa": 1.5, "kinetic_energy_and_motion": "Ni 98%"}, {"frequency_cm-1": 191, "symmetry": "T2g", "allowed_in": "Raman", "gruneisen_parameter": 1.81, "slope_cm-1_per_GPa": 1.4, "kinetic_energy_and_motion": "Ni 93%"}, {"frequency_cm-1": 196, "symmetry": "A2g", "allowed_in": "neither Raman nor infrared", "gruneisen_parameter": 2.51, "slope_cm-1_per_GPa": 2.0, "kinetic_energy_and_motion": "Ni 100%"}, {"frequency_cm-1": 203, "symmetry": "T2u", "allowed_in": "neither Raman nor infrared", "gruneisen_parameter": 2.25, "slope_cm-1_per_GPa": 1.9, "kinetic_energy_and_motion": "Ni 98%"}, {"frequency_cm-1": 210, "symmetry": "T1u", "allowed_in": "infrared", "gruneisen_parameter": 1.46, "slope_cm-1_per_GPa": 1.2, "kinetic_energy_and_motion": "Ni 54%, Ti 42%"}, {"frequency_cm-1": 211, "symmetry": "Eu", "allowed_in": "neither Raman nor infrared", "gruneisen_parameter": 2.26, "slope_cm-1_per_GPa": 1.9, "kinetic_energy_and_motion": "Ni 100%"}, {"frequency_cm-1": 216, "symmetry": "T1g", "allowed_in": "neither Raman nor infrared", "gruneisen_parameter": 1.78, "slope_cm-1_per_GPa": 1.6, "kinetic_energy_and_motion": "Ni 95%"}, {"frequency_cm-1": 232, "symmetry": "T2g", "allowed_in": "Raman", "gruneisen_parameter": 2.27, "slope_cm-1_per_GPa": 2.1, "kinetic_energy_and_motion": "Ni 56%, Ti 43%"}, {"frequency_cm-1": 240, "symmetry": "A2u", "allowed_in": "neither Raman nor infrared", "gruneisen_parameter": 2.19, "slope_cm-1_per_GPa": 2.1, "kinetic_energy_and_motion": "Ni 100%"}, {"frequency_cm-1": 263, "symmetry": "A1g", "allowed_in": "Raman", "gruneisen_parameter": 1.49, "slope_cm-1_per_GPa": 1.6, "kinetic_energy_and_motion": "Ni 99%"}, {"frequency_cm-1": 267, "symmetry": "T1u", "allowed_in": "infrared", "gruneisen_parameter": 2.18, "slope_cm-1_per_GPa": 2.4, "kinetic_energy_and_motion": "Ni 74%, Ti 24%"}, {"frequency_cm-1": 274, "symmetry": "T2u", "allowed_in": "neither Raman nor infrared", "gruneisen_parameter": 1.77, "slope_cm-1_per_GPa": 2.0, "kinetic_energy_and_motion": "Ni 96%"}, {"frequency_cm-1": 275, "symmetry": "T2g", "allowed_in": "Raman", "gruneisen_parameter": 1.85, "slope_cm-1_per_GPa": 2.1, "kinetic_energy_and_motion": "Ni 82%, Ti 16%"}, {"frequency_cm-1": 281, "symmetry": "T1u", "allowed_in": "infrared", "gruneisen_parameter": 1.79, "slope_cm-1_per_GPa": 2.0, "kinetic_energy_and_motion": "Ti 52%, Ni 45%"}, {"frequency_cm-1": 286, "symmetry": "T1u", "allowed_in": "infrared", "gruneisen_parameter": 1.96, "slope_cm-1_per_GPa": 2.3, "kinetic_energy_and_motion": "Ni 84%, Ti 16%"}, {"frequency_cm-1": 290, "symmetry": "Eg", "allowed_in": "Raman", "gruneisen_parameter": 1.82, "slope_cm-1_per_GPa": 2.1, "kinetic_energy_and_motion": "Ni 97%"}, {"frequency_cm-1": 297, "symmetry": "T2g", "allowed_in": "Raman", "gruneisen_parameter": 2.05, "slope_cm-1_per_GPa": 2.5, "kinetic_energy_and_motion": "Ni 99%"}, {"frequency_cm-1": 311, "symmetry": "Eg", "allowed_in": "Raman", "gruneisen_parameter": 1.88, "slope_cm-1_per_GPa": 2.4, "kinetic_energy_and_motion": "Ni 99%"}, {"frequency_cm-1": 317, "symmetry": "A1g", "allowed_in": "Raman", "gruneisen_parameter": 1.93, "slope_cm-1_per_GPa": 2.5, "kinetic_energy_and_motion": "Ni 98%"}, {"frequency_cm-1": 469, "symmetry": "Eg", "allowed_in": "Raman", "gruneisen_parameter": 2.07, "slope_cm-1_per_GPa": 3.9, "kinetic_energy_and_motion": "B 87%; stretches Ni–B"}, {"frequency_cm-1": 473, "symmetry": "T1u", "allowed_in": "infrared", "gruneisen_parameter": 2.05, "slope_cm-1_per_GPa": 3.9, "kinetic_energy_and_motion": "B 89%; stretches Ni–B"}, {"frequency_cm-1": 505, "symmetry": "A1g", "allowed_in": "Raman", "gruneisen_parameter": 1.76, "slope_cm-1_per_GPa": 3.6, "kinetic_energy_and_motion": "B 97%; stretches Ni–B"}, {"frequency_cm-1": 530, "symmetry": "T1g", "allowed_in": "neither Raman nor infrared", "gruneisen_parameter": 2.04, "slope_cm-1_per_GPa": 4.4, "kinetic_energy_and_motion": "B 91%; stretches Ni–B"}, {"frequency_cm-1": 553, "symmetry": "T2u", "allowed_in": "neither Raman nor infrared", "gruneisen_parameter": 1.89, "slope_cm-1_per_GPa": 4.2, "kinetic_energy_and_motion": "B 93%; stretches Ni–B"}, {"frequency_cm-1": 568, "symmetry": "T1u", "allowed_in": "infrared", "gruneisen_parameter": 1.79, "slope_cm-1_per_GPa": 4.1, "kinetic_energy_and_motion": "B 95%; stretches Ni–B"}, {"frequency_cm-1": 571, "symmetry": "T2g", "allowed_in": "Raman", "gruneisen_parameter": 1.76, "slope_cm-1_per_GPa": 4.1, "kinetic_energy_and_motion": "B 98%; stretches Ni–B"}], "bulk_modulus_GPa": 246}, "ground_state": {"method": "r²SCAN", "program": "dft", "energy_above_hull_meV_per_atom": 0, "magnetic_order": "none"}, "notes_on_the_results": {"notes": ["If it's really a metal, free electrons largely hide the infrared lines.", "A separate calculation of its harmonic spectrum, by frozen waves, found no imaginary mode at its own wavevectors."]}, "run_times": {"this_property": ["r²SCAN relaxation in a fixed cell, 3 runs (29 atoms, 7×7×7 k-mesh): from 19 s (3 steps) to 23 s (1 step) on 16 vCPUs, summing to 64 s.", "r²SCAN DFPT Γ-point phonons with their ground state, 3 runs (29 atoms, 7×7×7 k-mesh): 2.5 to 2.8 h each on 16 vCPUs (AMD EPYC), summing to 8.1 h.", "Together these used 129 vCPU-hours."]}}